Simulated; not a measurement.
{"material": "amorphous Ti₅₈Nb₄₂ oxide", "family": "optical oxide films and glasses", "design": {"base": "Ti", "second": "Nb", "second_percent": 42, "third": null, "third_percent": 0, "fourth": null, "fourth_percent": 0}, "nominal_atomic_percent": {"Nb": 13.08, "O": 68.85, "Ti": 18.07}, "method": "One cell of this glass, which learned potentials quenched from the melt and DFT then relaxed. One cell's values scatter about the glass's. Springs kept the hot anions from pairing. So fast a quench leaves more disorder than a real glass has, and the composition may really crystallise or unmix. VASP then calculated the cells in r²SCAN+rVV10 at one k-point, without spin. A cell counts as relaxed if no force is over 0.15 eV/Å. A learned potential proposes how the ions follow a strain or a field, and directions in which it slides are pinned. That can leave one cell's modulus a fifth too high. The moduli are Voigt's averages, an upper bound. Neighbours are counted within 1.32 times the cation's usual distance to its three nearest anions, and their means are over the cations. The mean bond length averages each kind of bond's median. The formation energy is from the elements' crystals and molecules, whose runs had their own cutoff and k-meshes, with no correction. The electrons' responses are plain r²SCAN's. The spectrum is of independent electrons on a finer mesh, with the empty bands raised by HSE06's shift. Tauc's line is fitted where α is 30,000 to 200,000 per cm, and no gap is given where it ends well below the cells' lowest transitions. The index is at 633 nm, from ε∞ in a finite field, with that spectrum's dispersion.", "check_against_measurements": {"summary": "Against measurements on dense films and bulk glasses of oxides and oxynitrides, this method's mean error, and its root-mean-square error in a change, were: density 1% low and 5% (45 cases); Young's modulus 18% low and 21% (29 cases); index 1% high and 3% (34 cases); dielectric constant κ 3% low and 37% (76 cases); Tauc gap 13% low and 23% (31 cases, and 1 with no value). Over amorphous materials of all sorts, they were 1% high and 2% for 50 bond lengths, and 1% high and 13% for 53 coordination numbers. No formation energy or thermal conductivity was compared.", "properties": {"density": {"bar": "met", "least_change_taken_as_resolved": "12%"}, "Young's modulus": {"bar": "missed, with an error in a change of 21% (23% among films), against a bar of 11% and 64% for predicting no change", "least_change_taken_as_resolved": "26%"}, "refractive index": {"bar": "missed, with an error in a change of 4.1% among films, against a bar of 3.5% and 19% for predicting no change", "least_change_taken_as_resolved": "7%"}, "dielectric constant κ": {"bar": "missed, with an error in a change of 37% (45% among films), against a bar of 15% and 90% for predicting no change", "least_change_taken_as_resolved": "57%"}, "Tauc gap": {"bar": "missed, with an error in a change of 23%, against a bar of 9% and 39% for predicting no change", "least_change_taken_as_resolved": "26%"}, "mean bond length": {"bar": "missed, with an error in a change of 2.7% among films, against a bar of 2% and 22% for predicting no change", "least_change_taken_as_resolved": "4%"}, "mean coordination number": {"bar": "missed, with an error in a change of 13% (15% among films), against a bar of 10% and 69% for predicting no change", "least_change_taken_as_resolved": "17%"}}}, "atoms_in_the_cell": {"Nb": 12, "O": 66, "Ti": 18}, "density_g_per_cm3": 4.056, "youngs_modulus_gpa": 95.26, "mean_coordination": 5.567, "mean_bond_length_angstrom": 1.939, "formation_energy_ev_per_atom": -3.093, "bulk_modulus_gpa": 65.801, "shear_modulus_gpa": 37.84, "failures": [], "structure_from_the_learned_potential": {"cubic_cell_side_angstrom": 10.762, "positions_angstrom": {"Nb": [[1.163, 0.518, 4.765], [2.991, 9.259, 2.979], [4.159, 2.897, 6.33], [4.805, 5.213, 9.502], [1.837, 5.739, 7.443], [2.393, 3.349, 10.756], [6.345, 5.813, 3.972], [6.388, 2.378, 4.135], [9.734, 2.874, 1.598], [9.084, 7.879, 8.6], [6.288, 9.568, 9.386], [0.411, 6.417, 10.658]], "O": [[8.791, 3.682, 8.337], [3.024, 4.314, 6.647], [9.634, 2.48, 10.348], [0.165, 0.218, 0.344], [6.12, 7.597, 5.032], [2.457, 9.764, 1.198], [5.022, 6.444, 8.096], [0.059, 0.691, 2.994], [6.283, 0.578, 8.48], [4.539, 3.126, 4.531], [2.919, 4.755, 9.236], [8.067, 6.565, 7.24], [3.0, 1.439, 6.427], [4.828, 5.874, 3.006], [1.168, 10.539, 6.622], [1.625, 2.404, 9.167], [9.237, 4.193, 5.703], [2.586, 7.352, 3.053], [0.69, 4.545, 10.557], [5.805, 10.324, 5.048], [5.092, 3.253, 8.097], [7.083, 4.048, 3.708], [6.883, 2.242, 10.468], [10.256, 8.255, 10.233], [2.499, 6.973, 6.18], [7.633, 6.791, 3.01], [9.228, 9.92, 8.844], [8.55, 4.194, 1.009], [7.02, 10.277, 2.473], [7.388, 7.994, 9.521], [0.874, 2.387, 5.068], [7.639, 10.286, 10.721], [8.314, 0.229, 6.626], [2.527, 0.518, 3.268], [4.793, 8.977, 2.922], [7.953, 1.302, 4.216], [10.531, 7.508, 4.029], [5.814, 1.811, 2.477], [10.074, 6.609, 1.452], [2.809, 1.414, 0.49], [1.942, 10.19, 9.179], [9.451, 9.315, 1.865], [4.534, 9.023, 9.752], [8.319, 9.098, 4.128], [10.639, 1.238, 7.927], [3.751, 0.973, 8.885], [8.612, 1.377, 1.781], [1.894, 9.257, 4.523], [6.34, 9.051, 7.451], [1.411, 5.21, 4.088], [0.267, 5.914, 6.179], [6.659, 4.846, 9.73], [9.926, 8.481, 7.005], [10.132, 10.611, 5.036], [6.024, 1.895, 6.087], [4.588, 6.212, 0.285], [5.245, 0.335, 0.099], [6.088, 5.333, 5.87], [1.401, 6.833, 8.827], [10.046, 3.703, 3.246], [0.925, 2.604, 1.34], [2.82, 4.447, 1.546], [0.413, 4.238, 7.765], [4.381, 3.295, 10.541], [9.727, 6.142, 9.079], [2.018, 6.868, 0.653]], "Ti": [[8.95, 10.721, 3.39], [9.562, 9.903, 0.024], [1.408, 0.77, 1.587], [9.442, 5.078, 7.218], [6.71, 0.766, 1.185], [6.288, 6.889, 6.797], [10.543, 2.804, 8.798], [9.306, 7.664, 2.77], [5.232, 2.004, 9.441], [9.978, 10.327, 7.032], [3.376, 10.425, 10.284], [6.438, 9.162, 3.92], [1.928, 0.829, 8.034], [0.138, 4.071, 4.801], [6.594, 0.133, 6.666], [1.406, 6.936, 4.646], [3.384, 6.093, 1.714], [7.97, 3.65, 10.095]]}}, "structure_relaxed_by_dft": {"cubic_cell_side_angstrom": 10.748, "positions_angstrom": {"Nb": [[1.135, 0.382, 4.721], [2.964, 9.109, 2.952], [4.221, 3.022, 6.341], [4.776, 5.212, 9.56], [1.899, 5.839, 7.518], [2.4, 3.299, 0.03], [6.258, 5.817, 4.06], [6.412, 2.433, 4.117], [9.735, 2.816, 1.388], [9.088, 7.927, 8.562], [6.267, 9.581, 9.38], [0.356, 6.371, 10.667]], "O": [[8.861, 3.801, 8.246], [3.127, 4.442, 6.69], [9.602, 2.383, 10.175], [0.204, 0.158, 0.338], [6.092, 7.59, 5.107], [2.473, 9.643, 1.176], [4.947, 6.459, 8.161], [0.071, 0.55, 2.957], [6.237, 0.57, 8.446], [4.597, 3.193, 4.51], [2.899, 4.71, 9.299], [8.066, 6.59, 7.201], [3.091, 1.564, 6.533], [4.723, 5.785, 3.128], [1.211, 10.509, 6.592], [1.614, 2.372, 9.185], [9.436, 4.337, 5.585], [2.523, 7.248, 3.129], [0.596, 4.469, 10.538], [5.793, 10.322, 4.998], [5.124, 3.261, 8.136], [7.144, 4.114, 3.795], [6.891, 2.238, 10.394], [10.214, 8.226, 10.236], [2.575, 7.028, 6.2], [7.475, 6.842, 3.025], [9.292, 9.949, 8.845], [8.566, 4.181, 0.837], [6.975, 10.274, 2.474], [7.401, 7.999, 9.459], [0.97, 2.251, 4.962], [7.622, 10.253, 10.699], [8.275, 0.3, 6.653], [2.539, 0.37, 3.266], [4.758, 8.841, 2.907], [7.98, 1.326, 4.18], [10.398, 7.411, 4.042], [5.883, 1.894, 2.425], [9.965, 6.568, 1.436], [2.838, 1.339, 0.502], [1.918, 10.177, 9.144], [9.398, 9.264, 1.863], [4.534, 8.983, 9.73], [8.276, 9.087, 4.132], [10.671, 1.368, 7.75], [3.745, 0.943, 8.902], [8.641, 1.312, 1.692], [1.773, 9.11, 4.493], [6.331, 9.056, 7.431], [1.338, 5.213, 4.331], [0.26, 6.353, 6.454], [6.637, 4.872, 9.701], [9.787, 8.568, 6.917], [10.071, 10.588, 5.038], [6.058, 1.937, 6.057], [4.541, 6.159, 0.39], [5.266, 0.313, 0.082], [6.011, 5.329, 5.96], [1.493, 6.886, 8.946], [10.047, 3.619, 3.049], [0.934, 2.495, 1.289], [2.731, 4.34, 1.63], [0.523, 4.324, 7.652], [4.378, 3.269, 10.584], [9.759, 6.178, 9.018], [1.94, 6.753, 0.764]], "Ti": [[8.917, 10.703, 3.372], [9.544, 9.874, 0.053], [1.44, 0.671, 1.583], [9.555, 5.24, 7.122], [6.721, 0.778, 1.167], [6.256, 6.918, 6.871], [10.577, 2.884, 8.692], [9.201, 7.616, 2.773], [5.23, 1.991, 9.457], [9.942, 10.385, 7.012], [3.35, 10.363, 10.247], [6.417, 9.117, 3.89], [1.967, 0.858, 8.001], [0.168, 3.886, 4.593], [6.557, 0.151, 6.623], [1.308, 7.025, 4.809], [3.318, 5.994, 1.801], [7.959, 3.664, 9.931]]}}, "run_times": ["melt and quench on the learned potential PET-MAD-S 1.6 (with VASP's single points, to correct its pressure), 6 runs (96 to 103 atoms): 5,205 to 8,844 s each on 4 vCPUs (AMD EPYC).", "r²SCAN+rVV10 relaxation in VASP, 6 runs (96 to 103 atoms): 437 to 2,668 s each on 16 vCPUs (AMD EPYC).", "r²SCAN response to a field in VASP, 4 runs (96 to 103 atoms): 1,576 to 2,802 s each on 16 vCPUs (AMD EPYC, Intel Xeon).", "r²SCAN+rVV10 force constants in VASP, 4 runs (96 to 103 atoms): 619 to 1,381 s each on 16 vCPUs (AMD EPYC, Intel Xeon).", "r²SCAN+rVV10 elastic constants in VASP, 5 runs (96 to 103 atoms): 1,448 to 2,903 s each on 16 vCPUs (AMD EPYC).", "HSE06 levels in VASP, 4 runs (96 to 103 atoms): 172 to 397 s each on 16 vCPUs (AMD EPYC, Intel Xeon).", "r²SCAN optical spectrum in VASP, 4 runs (96 to 103 atoms): 632 to 1,243 s each on 16 vCPUs (AMD EPYC, Intel Xeon).", "r²SCAN+rVV10 elastic constants in VASP, with no result: 960 s on 16 vCPUs (AMD EPYC)."]}